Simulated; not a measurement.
{"formula": "HgBeS2", "space_group": "I-42d", "property": "refractive index and optical absorption", "method": {"name": "r²SCAN by independent particles, moved to HSE06's gap, without excitons, local fields, phonons or spin–orbit coupling", "program": "dft", "known_error": "In our tests on 54 crystals with direct gaps over 1.2 eV, it missed the refractive index measured below the gap by 3% on average, while Abbe numbers were about a quarter too high, and absorption near the edge was often only half the measured."}, "notes": ["If p, d or f levels of Hg form a band edge, spin–orbit coupling mixes them, which can shrink the spread between polarisations.", "The onsets share the error of HSE06's gap. In our tests on 150 semiconductors to which it gave 1 to 4 eV, HSE06 missed the measured gap by 0.3 eV on average, and was up to about 1 eV too narrow in ionic ones.", "The remaining notes are on the crystal's structure and ground state.", "The gap in r²SCAN is typically 20 to 30% too narrow, by our tests."], "values": {"refractive_index_at_long_wavelengths": 2.53, "electronic_permittivity": 6.41, "refractive_index_at_589_nm": 2.72, "refractive_index_at_589_nm_by_polarisation": {"across c": 2.78, "along c": 2.6}, "birefringence_at_long_wavelengths": 0.155, "birefringence_at_589_nm": 0.183, "abbe_number": null, "onset_of_direct_absorption_at_1_per_μm_eV": 2.62, "onset_above_band_gap_eV": 0.13, "onset_of_direct_absorption_at_10_per_μm_eV": 3.5, "direct_absorption_at_589_nm_per_μm": 0, "efficiency_of_an_ideal_solar_cell_0.5_μm_thick_by_direct_absorption_percent": 10.4}, "structure": {"cell": {"a": 5.481, "c": 10.228}, "sites": [["Hg", "4a", 0, 0, 0], ["Be", "4b", 0, 0, 0.5], ["S", "8d", 0.3182, 0.25, 0.125]], "relaxed_in": "r²SCAN", "starting_structure": "a calculated one from the Alexandria database"}, "ground_state": {"method": "r²SCAN", "program": "dft", "energy_above_hull_meV_per_atom": 45, "magnetic_order": "none"}, "notes_on_the_results": {"notes": ["Every transition is moved up by 0.61 eV, which makes the least direct gap 2.49 eV, as in HSE06. That is also its band gap.", "The transition across r²SCAN's least direct gap, at Γ, is allowed: its Kane energy 2|p|²/m is 1.83 eV, as a mean over polarisations (0.00 across c and 5.5 along c).", "Some polarisation reaches 1 per μm at 2.52 eV, and at 2.66 eV all of them do, a spread of 0.14 eV. By axis, it is first reached at 2.66 eV across c and 2.52 eV along c.", "Up to 9 eV, the mean ε₂, smoothed, has peaks of 11 at 4.1 eV, 7.3 at 5.2 eV and 9.4 at 7.7 eV.", "The mean index rises by 0.2132 from 656 to 486 nm, for an Abbe number of 8.1, which doesn't count, since the crystal absorbs at or near those wavelengths.", "Sunlight (AM1.5G) offers 6.3 mA/cm² above the band gap of 2.49 eV, of which a film 500 nm thick on a mirror, with no reflection at its front, absorbs 5.2. With only the radiative loss of a perfect absorber with that gap, a film's efficiency would be 10.4%."]}, "run_times": {"this_property": ["HSE06 single point with band energies (8 atoms, 75 k-points, bands at 1 k-point): 17 s on 16 vCPUs (AMD EPYC).", "r²SCAN single point with independent-particle optics, 2 runs (8 atoms, 5×5×5 k-mesh): 6 s (1 k-point for the optics, 14 empty bands) and 48 s (31 empty bands) on 4 vCPUs (AMD EPYC).", "Together these used 8.1 vCPU-minutes."]}}